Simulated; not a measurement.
{"series": "Ge in place of As at the dislocations of BAs", "what_changes": "the dislocation", "about": "These values are gathered from the members' own records, and the series may have further members that aren't given here. A pair of members is compared in the methods that have both. The methods disagree on it if two put it in opposite orders, each by more than any stated margin, and it's otherwise too close to tell if one is within that margin. Signs are counted likewise. A percentage is null where the mean size is within the margin. Agreement between methods doesn't show that they're right.", "quantities": [{"quantity": "the binding energy at the best place found, with the Fermi level at mid-gap unless a note says otherwise, in eV (positive for attraction)", "methods_and_checks": ["Plane-wave PAW DFT, on periodic arrays of dislocations 1 to 4 nm apart. r²SCAN relaxed the structures, and the other methods are single points. This kind of calculation missed its small check against measurements. In Si, r²SCAN binds neutral O 44% and neutral B 90% more strongly than measured, and neutral Au 53% more weakly, though measurements average over sites. A weaker check of sites, mostly against images of nitride alloys, passed with 9 of 10: in eight cases in GaN, AlN and diamond (four from one experiment) r²SCAN puts the solute on the observed side of the core, as its size alone would, and in GaN it picks the dislocation that gathers more Al, but not the one that gathers more Mg. Binding energies in other hosts, and the charge levels, are unchecked."], "members": [{"member": "90° Shockley partial (As core; double period)", "note": "Its charge is −1 at the core and −1 in the perfect crystal. Its Fermi level is 15% of the way up the gap. Its record lists doubts."}, {"member": "90° Shockley partial (B core; double period)", "note": "Its charge is −1 at the core and −1 in the perfect crystal. In r²SCAN the clean cell would itself take up charge at that Fermi level, so the neutral line isn't the true reference there. Its record lists other doubts.", "r²SCAN": -0.1, "HSE06": -0.1}, {"member": "30° Shockley partial (As core)", "note": "Its charge is −1 at the core and −1 in the perfect crystal. In r²SCAN the clean cell would itself take up charge at that Fermi level, so the neutral line isn't the true reference there. Its record lists other doubts.", "r²SCAN": 0.75, "HSE06": 0.81, "dielectric-dependent r²SCAN hybrid": 0.8}, {"member": "30° Shockley partial (B core)", "note": "Its charge is −1 at the core and −1 in the perfect crystal. In r²SCAN the clean cell would itself take up charge at that Fermi level, so the neutral line isn't the true reference there. Its record lists other doubts.", "r²SCAN": -0.05, "HSE06": -0.04, "dielectric-dependent r²SCAN hybrid": -0.05}]}]}